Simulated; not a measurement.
{"formula": "Nb3RuPt2", "space_group": "Pmma", "property": "orbital make-up of the electronic states", "method": {"name": "r²SCAN, with Löwdin's projections of the states", "program": "our DFT code", "known_error": "In our tests on 61 crystals, our DFT code and VASP agreed within 0.05 eV on a centre and 1 point on a share nine times in ten, but another choice of orbitals often changes a share by 10 to 60% of itself, and typically moves a centre by 0.1 eV, or by 0.3 for an early metal's d and 0.7 for a metal's p."}, "notes": ["Our DFT code projects the states on free atoms' orbitals, made orthogonal by Löwdin's method, and our own script averages over energy, so counts and shares are approximate.", "A shell's centre is the mean energy of the middle 80% of its filled states, over all its element's atoms, and its marks are the means around their 10% and 90% points. Its count includes its share of the bonds, so a formally empty shell has one too.", "Energies are from the Fermi level, and states are counted down to −12 eV, or −17 for Nb 4d. A shell may have gaps between its marks, so its centre is a mean and needn't be a level. Weight in a distant band can pull a mark far out, and the centre too.", "Densities of states are of both spins, and are converged to about 5%, except beside narrow peaks and in dips. Those at the Fermi level are averaged over about 0.1 eV, so beside a steep edge they take in its tail.", "The rest of the states lies in shells that aren't named, such as most elements' outer s, or in no orbital, as between the atoms. Most metals' empty p shells aren't projected on, so their neighbours' counts and shares take in part of that weight.", "These states are calculated without spin–orbit coupling, which would split Pt 5d."], "caution": "The crystal's structure or ground state is in some doubt; see the notes after the results.", "values": {"filled_shells": {"Nb 4d": {"electrons_per_atom": 4.2, "centre_eV": -2.51, "lower_mark_eV": -5.5, "upper_mark_eV": -0.4}, "Ru 4d": {"electrons_per_atom": 7.2, "centre_eV": -2.5, "lower_mark_eV": -4.6, "upper_mark_eV": -0.7}, "Pt 5d": {"electrons_per_atom": 8.8, "centre_eV": -4.13, "lower_mark_eV": -5.7, "upper_mark_eV": -2.0}}, "states_at_the_fermi_level_per_eV_per_atom": 0.74, "mean_states_per_eV_per_atom_in_ranges_from_the_fermi_level": {"−1.5 to 0 eV": 0.94, "−0.3 to 0 eV": 0.86, "0 to 0.3 eV": 0.76, "0 to 1.5 eV": 0.73}, "shares_at_the_fermi_level_percent": {"Nb 4d": 61, "Ru 4d": 14, "Pt 5d": 12, "the rest": 13}, "states_at_the_fermi_level_per_eV_per_atom_of_its_element": {"Nb 4d": 0.92, "Ru 4d": 0.61, "Pt 5d": 0.27}}, "structure": {"cell": {"a": 13.837, "b": 2.827, "c": 4.956}, "sites": [["Nb", "2e", 0.25, 0, 0.1959], ["Nb", "4i", 0.0916, 0, 0.8121], ["Ru", "2f", 0.25, 0.5, 0.6849], ["Pt", "4j", 0.0801, 0.5, 0.319]], "relaxed_in": "r²SCAN", "starting_structure": "a calculated one from the Open Quantum Materials Database"}, "ground_state": {"method": "r²SCAN", "program": "our DFT code", "energy_above_hull_meV_per_atom": 79, "magnetic_order": "antiferromagnetic", "kind_of_order_is_decided_in_this_method": false}, "notes_on_the_results": {"notes": ["Within 1.5 eV of the Fermi level the density of states, per eV and atom and averaged over about 0.1 eV, is highest (1.08) at −0.40 eV. Within 1.5 eV of the Fermi level it is lowest (0.61) at +0.85 eV.", "The remaining notes are on the crystal's structure and ground state.", "The magnetic order is undecided, since the lowest states are too close to rank with confidence. DFT often gives a metal weak moments that the real one lacks, so this one's may not be real."]}, "run_times": {"this_property": ["Our DFT code, r²SCAN single point with density of states (24 atoms, 156 k-points, 805-point k-mesh for the density of states, spin-polarised): 3.3 min on 16 vCPUs (AMD EPYC)."]}}